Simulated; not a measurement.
{"formula": "Sr2Pd4Ga3Sn", "space_group": "P-4m2", "property": "Mössbauer parameters", "of": {"nucleus": "119Sn"}, "method": {"name": "r²SCAN", "program": "dft", "known_error": "In our tests its isomer shifts missed 27 measured ones by 0.12 mm/s on average, and its splittings were typically a quarter off, and too large for tin(II)."}, "notes": ["The parameters are for atoms at rest. Velocities are for the γ ray of 23.87 keV. The splitting has the sign of eQVzz, for the excited level's tabulated quadrupole moment Q of −132 mb (Stone, IAEA, INDC(NDS)-0833, 2021).", "The isomer shift is against CaSnO₃ or SnO₂, from the density at the nucleus by a straight line that is fitted to the measured shifts of 27 sites. How well it ranks similar crystals hasn't been tested.", "Spin–orbit coupling is left out, which can move the gradients at and beside Sn. In our tests it moved some heavy elements' by next to nothing, and Bi's in Bi₂Se₃ by over half."], "values": {"sites": {"Sn": {"isomer_shift_mm_per_s": 1.85, "quadrupole_splitting_mm_per_s": 0.91, "Vzz_1e21_V_per_m2": -11.0, "asymmetry": 0, "Vzz_axis": "along c"}}}, "structure": {"cell": {"a": 4.478, "c": 10.334}, "sites": [["Sr", "2g", 0, 0.5, 0.24], ["Pd", "1a", 0, 0, 0], ["Pd", "1b", 0.5, 0.5, 0], ["Pd", "2g", 0, 0.5, 0.6396], ["Ga", "1c", 0.5, 0.5, 0.5], ["Ga", "2g", 0, 0.5, 0.8845], ["Sn", "1d", 0, 0, 0.5]], "relaxed_in": "r²SCAN", "starting_structure": "a calculated one from the Alexandria database"}, "ground_state": {"method": "r²SCAN", "program": "dft", "energy_above_hull_meV_per_atom": 34, "magnetic_order": "none"}, "notes_on_the_results": {"notes": ["By Löwdin's projections, Sn's valence shell holds 1.30 s and 2.66 p electrons, of which the p orbital along the axis of Vzz holds 1.00 electrons, and the two across it 0.83 each on average. These counts move charge from anions to cations, so they compare only between sites with like neighbours, and to about 0.03 electron. In our tests an imbalance of under 0.2 electron followed the gradient poorly. In a few test crystals an s electron was worth about +3.6 mm/s of shift, and a p electron −0.4."]}, "run_times": {"this_property": ["r²SCAN single point with electric field gradients (10 atoms, 1,960 k-points): 29 s on 16 vCPUs (AMD EPYC).", "r²SCAN single point with electric field gradients (10 atoms, 864 k-points): 89 s on 4 vCPUs (Intel Xeon).", "r²SCAN single point (10 atoms, 432 k-points): 71 s on 4 vCPUs (Intel Xeon).", "Together these used 18 vCPU-minutes."]}}